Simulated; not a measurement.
{"formula": "MgCu8Sn3", "space_group": "P3m1", "property": "plasma frequency and Fermi velocity", "method": {"name": "r²SCAN", "program": "The DFT code and BoltzTraP2 26.3.1", "known_error": "In our tests on 28 metals, its plasma frequencies missed the measured ones by 13% in the median and were mostly too high, most of all in the magnets Fe and FeSn, at 1.7 and 2.6 times the measured."}, "notes": ["BoltzTraP2 interpolated the bands from 991 irreducible k-points. The sums over the Fermi surface are at 300 K, without spin–orbit coupling. The plasma frequency is Drude's, unscreened. All electrons are taken to have one mean free path λ, which isn't calculated. Correlations that make electrons heavier are left out.", "The remaining notes are on the crystal's structure and ground state.", "r²SCAN puts grey tin, the reference for Sn, about 0.1 eV per atom too far below white tin, the metal (against the real difference in Mehl et al., arXiv:2010.07168). So a metal's formation energy can be about 0.1 eV too high for each Sn atom, as our fit to measured intermetallics also finds, with a wide scatter. That changes its energy above the hull only where elemental Sn is a competing phase."], "values": {"plasma_frequency_eV": 5.37, "rms_fermi_velocity_1e5_m_per_s": 7.81, "resistivity_times_mean_free_path_1e-16_ohm_m2": 14.4, "lowest_plasma_frequency_eV": 5.11, "highest_plasma_frequency_eV": 5.85, "resistivity_times_mean_free_path_along_best_axis_1e-16_ohm_m2": 12.0, "resistivity_times_mean_free_path_along_worst_axis_1e-16_ohm_m2": 16.1}, "structure": {"cell": {"a": 5.026, "c": 8.137}, "sites": [["Mg", "1a", 0, 0, 0], ["Cu", "1b", "1/3", "2/3", 0.0535], ["Cu", "1b", "1/3", "2/3", 0.5513], ["Cu", "3d", 0.1648, 0.8352, 0.3031], ["Cu", "3d", 0.5002, 0.4998, 0.8038], ["Sn", "1a", 0, 0, 0.6277], ["Sn", "1c", "2/3", "1/3", 0.0973], ["Sn", "1c", "2/3", "1/3", 0.4925]], "relaxed_in": "r²SCAN", "starting_structure": "a calculated one from the Alexandria database"}, "ground_state": {"method": "r²SCAN", "program": "dft", "energy_above_hull_meV_per_atom": 80, "magnetic_order": "none"}, "notes_on_the_results": {"notes": ["The plasma frequency is 5.11 eV in the ab plane and 5.85 along c, with a root mean square of 5.37. On their own k-mesh, these sums have 0.27 states per eV and atom at the Fermi level.", "The resistivity times λ is 16.1 × 10⁻¹⁶ Ω m² in the ab plane and 12.0 along c, with a harmonic mean of 14.4."]}, "run_times": {"this_property": ["r²SCAN single point with band energies (12 atoms, 288 k-points, bands at 54 k-points): 43 s on 4 vCPUs (Intel Xeon).", "r²SCAN single point with band energies, 7 runs (12 atoms, 288 k-points): from 15 s (bands at 147 k-points) to 84 s (bands at 320 k-points) on 16 vCPUs, summing to 4.2 min.", "BoltzTraP2, band interpolation and Boltzmann transport, 4 runs (12 atoms, 5 bands): from 11 s (54 irreducible k-points) to 17 s (991 irreducible k-points) on 4 vCPUs (Intel Xeon), summing to 54 s.", "Together these used 73 vCPU-minutes."]}}